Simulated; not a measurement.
{"reaction": "[Sc(C₂HO₄)(H₂O)₅]²⁺ ⇌ [Sc(C₂O₄)(H₂O)₅]⁺ + H⁺", "what": "Loss of a proton from Sc(III) with 1 × oxalate, at a net charge of +2", "ligand": {"name": "oxalate", "as_a_neutral_molecule": "C₂H₂O₄", "SMILES_without_its_movable_protons,_and_with_its_donors_numbered": "[O-:1]C(=[O:2])C([O-:3])=[O:4]"}, "about": "An equilibrium in water at 25 °C and infinite dilution, of the sort that decides what wet etches, cleans and polishes dissolve and keep in solution. A complex here has one central atom, and is given in its lowest form found, with whatever number of bound waters that has. Ions and ligands are crossed to fill series, so many of these species would really precipitate, polymerise or react further, or form too slowly to be seen, and none of that is considered.", "series": ["Loss of a proton from M(III) with 1 × oxalate, at a net charge of +2", "Loss of a proton from Sc(III) with 1 × L, at a net charge of +2", "Loss of a proton from Sc(III) with n × oxalate, at a net charge of +4 − 2n", "Loss of a proton from Sc(III) with 1 × oxalate, at a net charge of q"], "method": {"solvent": "There are two models of the water, both inside a continuum. The fuller one gives each solute 12 explicit outer waters, beyond any that are bound to its centre. The other has no outer waters. The continuum has no hydrogen bonds, and hydrates small or highly charged ions too weakly, so without outer waters a reaction that neutralises charge is often too favourable by many powers of ten.", "structures": "The learned potential OrbMol-v2, with a cheap continuum and corrections from DFT, searched the number of bound waters, the donors, the protons' places, the shape and the conformation. The lowest forms were then relaxed in B3LYP-D4 by PySCF, in C-PCM water with SMD's radii, with def2-SVP on H to F, def2-TZVP on heavier atoms (less the main groups' f functions), and diffuse functions on N, chalcogens and halogens. They were ranked by their free energy in ωB97M-V, the main method, less 8 kJ/mol for each bound water, which is our estimate of its gain from outer waters. The lowest was given outer waters, as were any close second and any likely form with one or two more bound waters, which may last only among outer ones. The lowest of those was then taken, by that method and the potential's vibrations, or by DFT's own where those were in doubt. It's used in every method. The model with no outer waters uses the form from which that cluster was begun, which needn't be its own lowest. Except under its clusters, a species is described below as it is with no outer waters.", "outer_waters": "The learned potential searched about 250 arrangements of the outer waters on that form, and B3LYP-D4 relaxed the whole of the likeliest cluster in which the solute keeps its protons and ligands. Its vibrations are from one-sided differences of DFT's forces, less the potential's estimate of their anharmonic error. A solute X has the chemical potential of X(H₂O)₁₂, less that of (H₂O)₁₂ at a twelfth of the liquid's concentration. One minimum so stands for the liquid's many arrangements. Bound waters may come off as it relaxes, which leaves more than 12 outer ones, and those further ones are subtracted at water's own chemical potential. The solute's conformation isn't searched again among the waters, so it may keep an inner hydrogen bond that they would really open. A free ligand, or an ion with only water's ligands, usually has the mean of two or three independent searches. Any CCSD(T) value with outer waters is ωB97M-V's, plus what CCSD(T) changes in the reaction without them, in which each proton is for this counted as H₃O⁺ less H₂O. There is none if a species has another form among the waters.", "free_energies": "All methods share the terms for nuclear motion: a rigid rotor with B3LYP-D4's unscaled harmonic vibrations, from differences of its forces, with Grimme's free-rotor entropy for modes under about 100 cm⁻¹. Small imaginary wavenumbers, which waters' nearly free turns often give, count as real. The terms include the spin's multiplicity and the symmetry number, which for a complex and its clusters is that of its donors on the nearest ideal polyhedron, halved if it's chiral and its ligand isn't. A linear complex has the whole molecule's, if that is larger. Other forms, conformers and orbital degeneracy aren't counted. Solutes are at 1 mol/L, and water is the pure liquid.", "energies": "Final energies are single points by PySCF, in the def2-TZVPD basis with density fitting, in SMD's continuum of water at 25 °C, with SMD18's radii for Br and I and at least 2 Å for each metal. Elements past Kr have def2's scalar-relativistic core potentials, and there is no other relativity, no spin–orbit coupling and no counterpoise correction. The second continuum is C-PCM, with 1.2 times the van der Waals radii (1.32 Å for H, and at least 2.4 Å for metals) and no surface tensions. The values in a vacuum are on the same structures. There most ions with two or more negative charges don't bind their last electrons, which only the basis holds in. CCSD(T) is a composite estimate of its basis limit in a vacuum, with ωB97M-V's solvation energy added: Hartree–Fock in quadruple zeta, MP2's correlation extrapolated from triple and quadruple zeta (both by PySCF), and Psi4's DLPNO-CCSD(T) less its local MP2 in triple zeta, with its normal cut-offs, but for a tight one on pairs and looser ones on triples. The bases are jun-cc-pV(n+d)Z for H, B to F and Al to Cl, cc-pwCVnZ for the d block, and aug-cc-pwCVnZ less its highest diffuse shell for the heavier p block, with core potentials from Cu on. The d block's outer cores and the heavier p block's d shells are correlated, and other cores are frozen. On 14 small reactions of ours, the local approximation was 0.014 eV (0.6% of their mean size) from canonical CCSD(T) on average, and at most 0.04 eV (3%), and bound every complex a little too weakly.", "water": "With outer waters, a water molecule's chemical potential is the step from (H₂O)₁₂ to (H₂O)₁₃, by the means of about 16 searches of each. Without them, it's that of one molecule in the continuum, at 55.34 mol/L.", "protons": "With outer waters, the proton's chemical potential is calculated, as the step from (H₂O)₁₂ to H⁺(H₂O)₁₂. Without them it isn't calculated: its hydration free energy is −1112.5 kJ/mol, which Tissandier and colleagues derived from measurements (as given by Kelly, Cramer and Truhlar, J. Phys. Chem. B 111, 408).", "properties": "Charges, spins and Wiberg's bond orders are of ωB97M-V's orbitals in SMD, in intrinsic atomic orbitals that are built on the free atoms' Hartree–Fock orbitals. The frontier levels are that calculation's too, where the lowest empty one is often a diffuse state, and the dipole is about the centre of mass.", "tests": "Of 464 species that were searched again with twice the starts, 13 came out over 14 kJ/mol lower with outer waters, which is 2.5 powers of ten in a constant, and 13 as much higher. The largest fall was 25 kJ/mol. Of 925 searches of outer waters on ions that had several, 1 ended over 25 kJ/mol above their middle one, or the lower of two. Such a stray is left out, but wouldn't be noticed in a complex with a ligand, which nearly always has only one. In 189 reactions with no outer waters, ωB97M-V/def2-QZVPPD was 2.9 kJ/mol from the main method on average (4.2% of their free energies' mean size). In 189 reactions with no outer waters, ωB97M-V by Psi4 was 0.9 kJ/mol from the main method on average (1.3% of their free energies' mean size).", "runs": "The runs below include those on rival forms, whose warnings needn't apply to the forms that are used."}, "results": [{"model": "with 12 outer waters", "equation": "[Sc(C₂HO₄)(H₂O)₅]²⁺ ⇌ [Sc(C₂O₄)(H₂O)₅]⁺ + H⁺", "known_error": "Against 183 pKa values of complexes and oxoacids that were measured, or follow from measured constants, ωB97M-V's values with 12 outer waters were 1.6 powers of ten off on average (26% of their mean size), with a mean error of −0.3. The other methods' average misses were: PBE0-D3(BJ) 2.2, r²SCAN-D4 2.6, CCSD(T) 2.1 (on 81). Between like-charged cases that differ only in the ion or the ligand, the 1548 changes were off by 55% of their measured mean size, and 90% of the 1221 of a power of ten or more had the right sign. Within one oxidation state, the 563 changes were off by 80% of their measured mean size, and 85% of the 362 of a power of ten or more had the right sign. The check of ωB97M-V, whose marks were 2 powers of ten, 50% and 85%, was missed. For the 27 with this case's charges, the mean error was −0.4, with a standard deviation of 1.6. For the 4 with this ion, the mean error was −0.2. Too few have this ligand to give an error for those.", "scatter": "Independent searches of one solute's outer waters scatter by about 6 kJ/mol, which here is a standard deviation of about 1.4 in the value.", "pKa": {"ωB97M-V": -2.0, "PBE0-D3(BJ)": -4.5, "r²SCAN-D4": -3.8, "CCSD(T)": -2.6}, "agreement": "The 4 methods agree in sign, and span 2.5, or 125% of ωB97M-V's value. They share the structures and the model of the water, whose errors aren't in that spread."}, {"model": "with no outer waters", "equation": "[Sc(C₂HO₄)(H₂O)₅]²⁺ ⇌ [Sc(C₂O₄)(H₂O)₅]⁺ + H⁺", "known_error": "Against 184 pKa values of complexes and oxoacids that were measured, or follow from measured constants, ωB97M-V's values with no outer waters were 3.7 powers of ten off on average (61% of their mean size), with a mean error of −1.6. The other methods' average misses were: PBE0-D3(BJ) 3.7, r²SCAN-D4 3.6, LC-ωPBE-D3(BJ) 3.8, CCSD(T) 4.3 (on 98). Between like-charged cases that differ only in the ion or the ligand, the 1583 changes were off by 91% of their measured mean size, and 87% of the 1256 of a power of ten or more had the right sign. Within one oxidation state, the 564 changes were off by 118% of their measured mean size, and 85% of the 363 of a power of ten or more had the right sign. The check of ωB97M-V, whose marks were 2 powers of ten, 50% and 85%, was missed. For the 27 with this case's charges, the mean error was −3.1, with a standard deviation of 2.6. For the 4 with this ion, the mean error was −1.9. Too few have this ligand to give an error for those.", "pKa": {"ωB97M-V": -6.1, "PBE0-D3(BJ)": -3.8, "r²SCAN-D4": -4.9, "LC-ωPBE-D3(BJ)": -3.6, "CCSD(T)": -5.0}, "agreement": "The 5 methods agree in sign, and span 2.5, or 41% of ωB97M-V's value. They share the structures and the model of the water, whose errors aren't in that spread.", "in_another_continuum": {"ωB97M-V in C-PCM": -7.8}}], "free_energy's_parts_kJ_per_mol": {"ωB97M-V energy in a vacuum": 741.9, "ωB97M-V SMD solvation": 384.5, "the protons' cited hydration": -1112.5, "B3LYP-D4 nuclear motion, with spin and symmetry": -48.5, "total with no outer waters": -34.6, "ωB97M-V change to the model with outer waters": 23.4, "total with 12 outer waters": -11.2}, "species": [{"species": "[Sc(C₂HO₄)(H₂O)₅]²⁺", "spin": "singlet", "coordination_number": 7, "shape": "distorted pentagonal bipyramidal", "opposite_each_other": ["H₂O and H₂O"], "bonds_to_the_centre": [{"donor": "carboxyl O of C₂HO₄", "B3LYP-D4_lengths_Å": [2.128, 2.261], "ωB97M-V_bond_orders": [0.43, 0.3]}, {"donor": "H₂O", "B3LYP-D4_lengths_Å": [2.154, 2.158, 2.183, 2.183, 2.224], "ωB97M-V_bond_orders": [0.38, 0.37, 0.36, 0.36, 0.33]}], "ωB97M-V_charges_e": {"Sc": 1.5, "C₂HO₄": -0.53, "H₂O, on average": 0.21}, "the_ligands'_movable_protons_are_on": {"carboxyl O": 1}, "most_positive_proton": {"on": "O", "ωB97M-V_charge_e": 0.453, "B3LYP-D4_bond_length_Å": 0.982}, "ωB97M-V_levels_eV": {"highest filled": -10.905, "lowest empty": 0.052}, "ωB97M-V_dipole_D": 20.33, "ωB97M-V_SMD_solvation_energy_kJ_per_mol": -949.8, "CCSD_T1_diagnostic": 0.0147, "B3LYP-D4_zero_point_energy_kJ_per_mol": 421.9, "symmetry_number": 2, "searched": {"relaxations by the learned potential": 220, "constitutions ranked by DFT": 31, "forms that DFT began to relax": 9}, "other_forms": [{"form": "[Sc(C₂HO₄)(H₂O)₆]²⁺", "spin": "singlet", "shape": "square antiprismatic", "donors": {"carboxyl O of C₂HO₄": 2, "H₂O": 6}, "the_ligands'_movable_protons_are_on": {"carboxyl O": 1}, "free_energy_above_it_with_no_outer_waters_kJ_per_mol": {"ωB97M-V": 9.2, "PBE0-D3(BJ)": 15.5, "r²SCAN-D4": 7.8, "LC-ωPBE-D3(BJ)": 16.4}}, {"form": "[Sc(C₂HO₄)(H₂O)₇]²⁺", "spin": "singlet", "shape": "dodecahedral", "donors": {"carboxyl O of C₂HO₄": 1, "H₂O": 7}, "the_ligands'_movable_protons_are_on": {"carboxyl O": 1}, "free_energy_above_it_with_no_outer_waters_kJ_per_mol": {"ωB97M-V": 33.4, "PBE0-D3(BJ)": 40.3, "r²SCAN-D4": 30.2, "LC-ωPBE-D3(BJ)": 44.3}}], "B3LYP-D4_atoms_Å": "Sc 0.000 0.000 0.000; O -1.996 -0.643 0.367; C -2.462 -0.798 1.544; O -3.584 -1.144 1.893; C -1.392 -0.489 2.618; O -0.282 -0.121 2.241; O -1.694 -0.626 3.871; O 1.406 1.373 0.951; O 1.438 0.604 -1.586; O -1.033 1.795 -0.594; O -0.554 -1.229 -1.717; O 1.257 -1.687 0.480; H -2.624 -0.926 3.964; H 1.589 1.369 1.904; H 2.173 1.766 0.504; H 2.324 0.206 -1.572; H 1.154 0.598 -2.516; H -1.932 1.777 -0.964; H -0.580 2.568 -0.969; H 0.095 -1.587 -2.345; H -1.254 -1.894 -1.613; H 1.833 -1.693 1.262; H 1.700 -2.214 -0.206", "forms_compared_with_outer_waters": {"about": "Each is from its own search, and as DFT left it. Their free energies are by ωB97M-V and the learned potential's vibrations, and are unsure by about 10 kJ/mol. ", "forms": [{"form": "[Sc(C₂HO₄)(H₂O)₅]²⁺", "spin": "singlet", "shape": "capped trigonal prismatic", "donors": {"carboxyl O of C₂HO₄": 2, "H₂O": 5}, "the_ligands'_movable_protons_are_on": {"carboxyl O": 1}, "free_energy_kJ_per_mol": 0}, {"form": "[Sc(C₂HO₄)(H₂O)₆]²⁺", "spin": "singlet", "shape": "square antiprismatic", "donors": {"carboxyl O of C₂HO₄": 2, "H₂O": 6}, "the_ligands'_movable_protons_are_on": {"carboxyl O": 1}, "free_energy_kJ_per_mol": 2}, {"form": "[Sc(C₂HO₄)(H₂O)₇]²⁺", "spin": "singlet", "shape": "square antiprismatic", "donors": {"carboxyl O of C₂HO₄": 1, "H₂O": 7}, "the_ligands'_movable_protons_are_on": {"carboxyl O": 1}, "free_energy_kJ_per_mol": 35}]}, "its_clusters_with_outer_waters": [{"hydrogen_bonds_given_to_the_outer_waters": 11, "hydrogen_bonds_taken_from_them": 3, "ωB97M-V_charge_on_them_e": 0.79, "B3LYP-D4_bonds_to_the_centre_Å": {"carboxyl O of C₂HO₄": [2.144, 2.294], "H₂O": [2.137, 2.155, 2.157, 2.16, 2.212]}, "ωB97M-V_chemical_potential_less_that_with_no_outer_waters_kJ_per_mol": -56.2}], "the_first_cluster's_B3LYP-D4_atoms_Å": "Sc 0.000 0.000 0.000; O -1.939 -0.195 0.892; C -2.149 -0.474 2.108; O -3.247 -0.691 2.634; C -0.816 -0.527 2.917; O 0.215 -0.344 2.258; O -0.784 -0.746 4.181; O 1.189 1.677 0.647; O 1.073 0.303 -1.823; O -1.196 1.483 -1.010; O -0.800 -1.704 -1.060; O 1.648 -1.462 0.199; H -1.701 -0.893 4.661; H 1.801 1.584 1.415; H 1.619 2.270 -0.025; H 2.051 0.434 -1.826; H 0.758 0.403 -2.747; H -2.189 1.560 -0.990; H -0.836 2.044 -1.737; H -0.215 -2.142 -1.712; H -1.758 -1.798 -1.327; H 2.541 -1.089 0.416; H 1.764 -1.965 -0.643; O 3.728 0.828 -1.809; H 3.944 0.489 -0.910; H 3.461 1.763 -1.679; O -4.853 -0.611 0.300; H -5.797 -0.777 0.438; H -4.428 -0.669 1.186; O 2.692 0.951 2.789; H 2.923 1.466 3.577; H 1.952 0.368 3.044; O 4.030 -0.277 0.737; H 3.744 0.202 1.549; H 4.789 -0.821 0.998; O 2.273 3.181 -1.321; H 2.522 4.102 -1.149; H 1.523 3.215 -1.963; O 0.073 2.951 -2.980; H 0.292 2.289 -3.671; H -0.341 3.696 -3.441; O 0.740 0.670 -4.507; H 1.558 0.120 -4.542; H 0.063 0.169 -4.988; O 1.537 -2.658 -2.286; H 1.793 -3.576 -2.460; H 2.049 -2.109 -2.924; O -3.380 -1.944 -1.652; H -3.604 -1.492 -2.480; H -3.927 -1.498 -0.963; O 2.973 -0.882 -3.948; H 3.419 -0.303 -3.292; H 3.671 -1.193 -4.545; O -2.997 -1.146 5.328; H -3.514 -0.984 4.511; H -3.239 -0.432 5.940; O -3.868 1.691 -0.918; H -4.272 0.894 -0.502; H -4.272 1.751 -1.797"}, {"species": "[Sc(C₂O₄)(H₂O)₅]⁺", "spin": "singlet", "coordination_number": 7, "shape": "capped trigonal prismatic", "opposite_each_other": ["H₂O and H₂O"], "bonds_to_the_centre": [{"donor": "carboxyl O of C₂O₄", "B3LYP-D4_lengths_Å": [2.112, 2.113], "ωB97M-V_bond_orders": [0.45, 0.45]}, {"donor": "H₂O", "B3LYP-D4_lengths_Å": [2.176, 2.184, 2.206, 2.218, 2.271], "ωB97M-V_bond_orders": [0.36, 0.35, 0.34, 0.33, 0.29]}], "ωB97M-V_charges_e": {"Sc": 1.47, "C₂O₄": -1.41, "H₂O, on average": 0.19}, "most_positive_proton": {"on": "O", "ωB97M-V_charge_e": 0.445, "B3LYP-D4_bond_length_Å": 0.971}, "ωB97M-V_levels_eV": {"highest filled": -9.988, "lowest empty": 0.405}, "ωB97M-V_dipole_D": 32.53, "ωB97M-V_SMD_solvation_energy_kJ_per_mol": -565.3, "CCSD_T1_diagnostic": 0.0163, "B3LYP-D4_zero_point_energy_kJ_per_mol": 390.6, "symmetry_number": 2, "searched": {"relaxations by the learned potential": 220, "constitutions ranked by DFT": 32, "forms that DFT began to relax": 9}, "other_forms": [{"form": "[Sc(C₂O₄)(H₂O)₆]⁺", "spin": "singlet", "shape": "square antiprismatic", "donors": {"carboxyl O of C₂O₄": 2, "H₂O": 6}, "free_energy_above_it_with_no_outer_waters_kJ_per_mol": {"ωB97M-V": 10.9, "PBE0-D3(BJ)": 17.2, "r²SCAN-D4": 8.8, "LC-ωPBE-D3(BJ)": 18.0}}, {"form": "[Sc(C₂O₄)(H₂O)₄]⁺", "spin": "singlet", "shape": "octahedral", "donors": {"carboxyl O of C₂O₄": 2, "H₂O": 4}, "free_energy_above_it_with_no_outer_waters_kJ_per_mol": {"ωB97M-V": 5.1, "PBE0-D3(BJ)": -0.4, "r²SCAN-D4": 7.2, "LC-ωPBE-D3(BJ)": -1.7}}], "B3LYP-D4_harmonic_wavenumbers_cm⁻¹": "25 45 66 78 93 104 120 130 142 154 165 185 188 202 206 225 231 236 247 257 263 271 296 317 334 339 363 373 391 422 490 528 530 531 540 567 591 664 779 859 908 1300 1416 1549 1566 1571 1573 1580 1687 1706 3743 3744 3751 3755 3757 3823 3825 3826 3838 3843", "B3LYP-D4_atoms_Å": "Sc 0.000 0.000 0.000; O -1.732 -1.176 -0.273; C -1.714 -2.432 0.008; O -2.649 -3.218 -0.121; C -0.332 -2.903 0.560; O 0.535 -1.954 0.599; O -0.149 -4.069 0.901; O 0.367 0.363 2.114; O -0.221 0.196 -2.164; O 0.781 2.127 -0.151; O -1.718 1.350 0.385; O 2.117 -0.261 -0.562; H 0.391 1.256 2.496; H 1.007 -0.176 2.607; H -1.109 0.217 -2.557; H 0.326 0.814 -2.675; H 1.661 2.330 0.205; H 0.742 2.558 -1.020; H -1.651 2.307 0.242; H -2.601 1.073 0.094; H 2.774 0.437 -0.712; H 2.592 -1.057 -0.276", "forms_compared_with_outer_waters": {"about": "Each is from its own search, and as DFT left it. Their free energies are by ωB97M-V and the learned potential's vibrations, and are unsure by about 10 kJ/mol. ", "forms": [{"form": "[Sc(C₂O₄)(H₂O)₅]⁺", "spin": "singlet", "shape": "capped trigonal prismatic", "donors": {"carboxyl O of C₂O₄": 2, "H₂O": 5}, "free_energy_kJ_per_mol": 0}, {"form": "[Sc(C₂O₄)(H₂O)₆]⁺", "spin": "singlet", "shape": "square antiprismatic", "donors": {"carboxyl O of C₂O₄": 2, "H₂O": 6}, "free_energy_kJ_per_mol": 19}]}, "its_clusters_with_outer_waters": [{"hydrogen_bonds_given_to_the_outer_waters": 8, "hydrogen_bonds_taken_from_them": 3, "ωB97M-V_charge_on_them_e": 0.5, "B3LYP-D4_bonds_to_the_centre_Å": {"carboxyl O of C₂O₄": [2.148, 2.175], "H₂O": [2.136, 2.14, 2.164, 2.228, 2.31]}, "ωB97M-V_chemical_potential_less_that_with_no_outer_waters_kJ_per_mol": -39.9}], "the_first_cluster's_B3LYP-D4_atoms_Å": "Sc 0.000 0.000 0.000; O -1.663 -1.258 0.620; C -1.439 -2.395 1.146; O -2.285 -3.240 1.472; C 0.075 -2.684 1.359; O 0.825 -1.743 0.945; O 0.456 -3.745 1.873; O 0.806 0.928 1.746; O -0.678 -0.638 -1.927; O 0.628 1.991 -0.987; O -1.679 1.334 0.283; O 1.979 -0.422 -0.933; H 0.586 1.847 2.058; H 1.721 0.697 2.073; H -1.644 -0.540 -2.140; H -0.169 -0.458 -2.764; H 1.569 2.206 -0.886; H 0.407 2.159 -1.945; H -1.593 2.311 0.255; H -2.516 1.119 0.780; H 2.406 0.173 -1.566; H 2.701 -0.870 -0.414; O -0.969 3.986 0.147; H -0.280 3.595 -0.428; H -1.346 4.736 -0.337; O 3.190 -3.971 1.565; H 2.216 -3.909 1.733; H 3.587 -4.138 2.433; O 0.583 -0.019 -4.208; H 1.547 -0.110 -4.158; H 0.405 0.945 -4.100; O -3.271 -0.229 -2.498; H -3.938 -0.426 -1.788; H -3.600 -0.663 -3.300; O 3.250 0.231 2.561; H 3.875 0.972 2.552; H 3.573 -0.389 1.863; O 0.114 3.381 2.602; H 0.870 3.944 2.829; H -0.274 3.783 1.792; O -2.757 2.470 -2.731; H -2.984 1.512 -2.653; H -2.698 2.781 -1.814; O -3.976 0.808 1.530; H -4.486 1.617 1.685; H -4.463 0.323 0.818; O -0.178 2.496 -3.488; H 0.058 3.352 -3.876; H -1.155 2.534 -3.288; O -5.052 -0.662 -0.506; H -5.973 -0.502 -0.765; H -5.029 -1.589 -0.135; O 3.899 -1.554 0.574; H 3.680 -2.461 0.924; H 4.803 -1.607 0.229; O -4.839 -3.119 0.544; H -3.921 -3.138 0.919; H -5.426 -3.236 1.307"}], "run_times": ["a search by a learned potential (OrbMol-v2, with a cheap continuum), with single points and forces by B3LYP-D4 in C-PCM water in PySCF, 2 runs (28 to 29 atoms): 770 to 937 s each on 16 vCPUs (AMD EPYC, Intel Xeon).", "relaxation of the likeliest forms by B3LYP-D4 in C-PCM water, in PySCF (29 atoms): 1,188 s on 16 vCPUs (AMD EPYC).", "a search by a learned potential (OrbMol-v2, with a cheap continuum), with single points by B3LYP-D4 in C-PCM water in PySCF (3 atoms): 18 s on 8 vCPUs (AMD EPYC).", "relaxation of the likeliest forms by B3LYP-D4 in C-PCM water, in PySCF (3 atoms): 17 s on 4 vCPUs (AMD EPYC).", "vibrations by B3LYP-D4 in C-PCM water, in PySCF (3 atoms): 5 s on 4 vCPUs (AMD EPYC).", "def2-TZVPD single points in PySCF, in four functionals in SMD water, and in ωB97M-V also in C-PCM and a vacuum, 5 runs (3 to 23 atoms): 11 to 893 s each on 4 vCPUs (AMD EPYC).", "def2-TZVPD single points in PySCF, in four functionals in SMD water, and in ωB97M-V also in C-PCM and a vacuum, 4 runs (25 to 29 atoms): 711 to 1,101 s each on 8 vCPUs (AMD EPYC, Intel Xeon).", "vibrations by B3LYP-D4 in C-PCM water, in PySCF, 6 runs (19 to 29 atoms): 381 to 1,787 s each on 16 vCPUs (AMD EPYC).", "a search of outer waters by a learned potential (OrbMol-v2, with a cheap continuum), 5 runs (58 to 65 atoms): 1,458 to 2,280 s each on 32 vCPUs (AMD EPYC).", "relaxation with outer waters by B3LYP-D4 in C-PCM water, in PySCF, 2 runs (58 to 59 atoms): 716 to 1,167 s each on 16 vCPUs (AMD EPYC, Intel Xeon).", "def2-TZVPD single points in PySCF, in three functionals in SMD water, 5 runs (58 to 65 atoms): 819 to 1,779 s each on 32 vCPUs (AMD EPYC, Intel Xeon).", "relaxation with outer waters by B3LYP-D4 in C-PCM water, in PySCF, 3 runs (61 to 65 atoms): 1,125 to 3,194 s each on 32 vCPUs (AMD EPYC, Intel Xeon).", "vibrations with outer waters by B3LYP-D4 in C-PCM water, in PySCF, 6 runs (58 to 59 atoms): 2,086 to 6,146 s each on 32 vCPUs (AMD EPYC, Intel Xeon).", "relaxation of the likeliest forms by B3LYP-D4 in C-PCM water, in PySCF (25 atoms): 1,392 s on 8 vCPUs (AMD EPYC)."]}